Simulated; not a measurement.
{"series": "Loss of NHMe from Te(NHMe)Z as a radical, in the gas", "what_changes": "the ligand Z, which stays", "about": "These values are gathered from the members' own records, and the series may have further members that aren't given here. A pair of members is compared in the methods that have both. The methods disagree on it if two put it in opposite orders, each by more than any stated margin, and it's otherwise too close to tell if one is within that margin. Signs are counted likewise. A percentage is null where the mean size is within the margin. Agreement between methods doesn't show that they're right.", "quantities": [{"quantity": "the reaction's enthalpy at 298 K, in kJ/mol", "methods_and_checks": ["Single points, in Gaussian bases, on PBE0-D3(BJ) structures, with shared vibrational and spin–orbit terms. CCSD(T) is in a triple-zeta basis, with MP2's correction to quadruple zeta. A member may never have been made. The check that follows covers only the members that are marked as within it. On 36 measured main-group bond enthalpies (nearly all to H, halogens or alkyls, and none of them to Ga or In), ωB97M-V is off by a mean of 10 kJ/mol (3.1%), and passes the marks that were set beforehand."], "members": [{"member": "TeH(NHMe) (Z = H)", "note": "TeH has a degenerate ground state, whose spin–orbit lowering (about 22 kJ/mol to first order) is treated only roughly, and may be missed in part or wholly. Every method shares that error.", "ωB97M-V": 183.8, "PBE0-D3(BJ)": 182.8, "r²SCAN-D4": 169.6, "ωB97M(2)": 195.2, "CCSD(T)": 190.2}, {"member": "TeMe(NHMe) (Z = Me)", "note": "TeMe has a degenerate ground state, whose spin–orbit lowering (about 22 kJ/mol to first order) is treated only roughly, and may be missed in part or wholly. Every method shares that error.", "ωB97M-V": 188.1, "PBE0-D3(BJ)": 185.7, "r²SCAN-D4": 173.0, "ωB97M(2)": 199.7, "CCSD(T)": 194.8}, {"member": "TeCl(NHMe) (Z = Cl)", "note": "TeCl has a degenerate ground state, whose spin–orbit lowering (about 22 kJ/mol to first order) is treated only roughly, and may be missed in part or wholly. Every method shares that error.", "ωB97M-V": 210.5, "PBE0-D3(BJ)": 210.1, "r²SCAN-D4": 200.0, "ωB97M(2)": 222.9, "CCSD(T)": 217.0}, {"member": "Te(NHMe)2 (Z = NHMe, methylamido)", "ωB97M-V": 200.1, "PBE0-D3(BJ)": 193.7, "r²SCAN-D4": 179.9, "ωB97M(2)": 210.1, "CCSD(T)": 207.3}], "agreement": {"margin": 4.0, "all methods": {"on_each_member's_sign": {"agree": 4, "disagree": 0}, "on_each_pair's_order": {"agree": 5, "disagree": 0, "too_close_to_tell": 1}}, "PBE0-D3(BJ) against ωB97M-V": {"on_each_member's_sign": {"agree": 4, "disagree": 0}, "on_each_pair's_order": {"agree": 5, "disagree": 0, "too_close_to_tell": 1}, "mean_difference": -2.55, "mean_absolute_difference_as_percent_of_the_mean_size": 1.3, "mean_absolute_difference_in_changes_between_members_as_percent_of_their_mean_size": 21.1}, "r²SCAN-D4 against ωB97M-V": {"on_each_member's_sign": {"agree": 4, "disagree": 0}, "on_each_pair's_order": {"agree": 5, "disagree": 0, "too_close_to_tell": 1}, "mean_difference": -15.0, "mean_absolute_difference_as_percent_of_the_mean_size": 7.7, "mean_absolute_difference_in_changes_between_members_as_percent_of_their_mean_size": 32.6}, "ωB97M(2) against ωB97M-V": {"on_each_member's_sign": {"agree": 4, "disagree": 0}, "on_each_pair's_order": {"agree": 6, "disagree": 0}, "mean_difference": 11.3, "mean_absolute_difference_as_percent_of_the_mean_size": 5.8, "mean_absolute_difference_in_changes_between_members_as_percent_of_their_mean_size": 8.0}, "CCSD(T) against ωB97M-V": {"on_each_member's_sign": {"agree": 4, "disagree": 0}, "on_each_pair's_order": {"agree": 6, "disagree": 0}, "mean_difference": 6.7, "mean_absolute_difference_as_percent_of_the_mean_size": 3.4, "mean_absolute_difference_in_changes_between_members_as_percent_of_their_mean_size": 2.8}}}, {"quantity": "the length of the bond that breaks, in Å", "methods_and_checks": ["Relaxed in PBE0-D3(BJ), in the DFT code. On 33 measured gas-phase bond lengths, PBE0-D3(BJ) is off by a mean of 0.009 Å (0.5%), and passes the marks that were set beforehand."], "members": [{"member": "TeH(NHMe) (Z = H)", "PBE0-D3(BJ)": 2.013}, {"member": "TeMe(NHMe) (Z = Me)", "PBE0-D3(BJ)": 2.012}, {"member": "TeCl(NHMe) (Z = Cl)", "PBE0-D3(BJ)": 1.963}, {"member": "Te(NHMe)2 (Z = NHMe, methylamido)", "PBE0-D3(BJ)": 2.001}]}]}